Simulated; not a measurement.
{"formula": "NbNiRu2", "space_group": "P4/mmm", "property": "relaxed structure and formation energy", "method": {"name": "r²SCAN", "program": "dft", "known_error": "On alloys and other crystals with few anions or none in our tests, it missed measured formation enthalpies by 0.05 eV per atom and volumes by 1.5% on average. Its competing phases and elements may have used any of our builds. Put on one zero, their energies agreed within 0.13 meV per atom in nine of ten, but about one magnetic run in fifty ended in another state."}, "notes": ["A learned potential took the relaxation's first steps, and DFT finished it. No distortion of lower symmetry was looked for, except any that an order of spins or orbitals brings, so the crystal may be unstable against one.", "The hull is built from a list of measured and predicted phases of these elements, in the same method. Most of those were relaxed by a learned potential and then loosely by DFT, which in a few left the potential's cell as it was.", "In our tests the cohesive energies of 22 transition metals missed by 0.4 eV per atom on average, and a compound carries its elements' errors in proportion.", "The states at the Fermi level are averaged over about 0.1 eV.", "The formation energy is relative to bcc Nb, ferromagnetic fcc Ni and hcp Ru."], "values": {"formation_energy_eV_per_atom": -0.225, "energy_above_hull_meV_per_atom": 0, "cohesive_energy_eV_per_atom": 6.14, "band_gap_eV": 0.0, "states_at_fermi_level_per_eV_per_atom": 0.81, "unenhanced_sommerfeld_coefficient_mJ_per_K2_per_mol_of_atoms": 1.91, "density_g_per_cm3": 10.73, "volume_Å3_per_atom": 13.69, "magnetic_order": "none", "dimensions_of_bonding": 3, "is_polar": false, "nearest_neighbours_Å": {"Nb–Ru": 2.67, "Ni–Ru": 2.67}, "neighbours": {"Nb": "8 Ru at 2.67 Å and 4 Ni at 2.71 Å [cuboctahedron]", "Ni": "8 Ru at 2.67 Å and 4 Nb at 2.71 Å [cuboctahedron]", "Ru": "4 Nb at 2.67 Å, 4 Ni at 2.67 Å and 4 Ru at 2.71 Å [cuboctahedron]"}, "shortest_distances_of_other_pairs_Å": {"Nb–Nb": 3.72, "Ni–Ni": 3.72}, "lowest_mixture_of_other_formulas": [{"formula": "Nb3Ru5", "space_group": "Pbam", "share_of_atoms": 0.444, "formation_energy_eV_per_atom": -0.292, "structure_is_from": "our own calculations"}, {"formula": "NbNi3", "space_group": "Pmmn", "share_of_atoms": 0.333, "formation_energy_eV_per_atom": -0.281, "structure_is_from": "the Materials Project"}, {"formula": "Ru", "share_of_atoms": 0.222}], "energy_above_that_mixture_meV_per_atom": -2}, "structure": {"cell": {"a": 3.836, "c": 3.721}, "sites": [["Nb", "1a", 0, 0, 0], ["Ni", "1c", 0.5, 0.5, 0], ["Ru", "2e", 0, 0.5, 0.5]], "relaxed_in": "r²SCAN", "before_relaxation": {"source": "a calculated one from the Alexandria database", "space_group": "P4/mmm", "cell": {"a": 3.866, "c": 3.784}, "sites": [["Nb", "1a", 0, 0, 0], ["Ni", "1c", 0.5, 0.5, 0], ["Ru", "2e", 0, 0.5, 0.5]]}}, "notes_on_the_results": {"notes": ["Another structure of this formula, one built by analogy with a form of NbMnRu₂, in space group Fm-3m, lies 178 meV per atom above the crystal.", "No lower state came from starting with parallel or opposed spins."]}, "run_times": {"relaxation_and_ground_state": ["The learned potential PET-OMat, first guess at the structure, which DFT may not use (4 atoms): 9 s on 4 vCPUs (Intel Xeon).", "r²SCAN single point, 17 runs: from 5 s (4 atoms, 588 k-points, light settings) to 22 s (8 atoms, 300 k-points, spin-polarised, light settings) on 4 vCPUs (AMD EPYC), summing to 2.8 min.", "r²SCAN relaxation (4 atoms, 686 k-points, 6 steps): 9 s on 4 vCPUs (AMD EPYC).", "r²SCAN relaxation (4 atoms, 3,744 k-points, 6 steps): 11 s on 16 vCPUs (AMD EPYC).", "r²SCAN single point with band energies (4 atoms, 800 k-points, bands at 322 k-points): 12 s on 4 vCPUs (AMD EPYC).", "Together these used 16 vCPU-minutes."]}}